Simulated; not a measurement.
{"formula": "SrGaAlS4", "space_group": "P4/nbm", "property": "point defect", "of": {"defect": "Ga vacancy"}, "method": {"name": "r²SCAN supercell at one k-point, searched from several starting structures in PBEsol, corrected for its size, and set against HSE06's band edges", "program": "VASP 6.6.1, with our DFT code for the band edges and the permittivity, and pydefect 0.10.1 for the correction", "known_error": "This sort of defect wasn't checked systematically, but donors' levels deeper than 0.1 eV were 0.4 eV from measured ones on average, and anion vacancies' 0.6 eV, and localised holes were up to 0.8 eV too deep; formation energies were 0.5 eV off for Schottky and Frenkel pairs, nearly all in halides, and a like calculation of neutral oxygen vacancies was 0.8 eV off."}, "notes": ["Charges from +3 to −3 were calculated, in a supercell of 56 atoms whose images lie 11.9 Å apart. There, at one mean-value k-point, away from Γ, VASP relaxed 42 defect structures with PBEsol, and then, with r²SCAN, the best at each charge that the defect held. A relaxation stops, often at its first step in the second functional, once it is predicted to gain under 4 meV more in the first or 8 meV in the second, and that gain is counted. One that runs out of steps may have up to 50 meV left. The size correction (after Kumagai and Oba) uses a static permittivity of 7.9 to 9.5 by axis.", "At a charge of −1 or above, the vacancy's holes can bond the anions around it in many ways. So further starting structures brought those anions together, or moved one towards the empty site. The most promising new structures, if any, were also relaxed in r²SCAN, and count where it finds them clearly lower. A still lower one isn't ruled out.", "The remaining notes are on the crystal's structure and ground state.", "The gap in r²SCAN is typically 20 to 30% too narrow, by our tests."], "caution": "Some of these results are doubtful; see the notes after them.", "values": {"host_band_gap_eV": 3.74, "stable_charges": [3, 1, -1, -2, -3], "further_charges_may_be_stable": true, "transition_levels": [{"charges": "+3/+1", "above_valence_band_eV": 0.49, "below_conduction_band_eV": 3.25}, {"charges": "+1/-1", "above_valence_band_eV": 1.76, "below_conduction_band_eV": 1.98}, {"charges": "-1/-2", "above_valence_band_eV": null, "below_conduction_band_eV": null}, {"charges": "-2/-3", "above_valence_band_eV": 2.63, "below_conduction_band_eV": 1.11, "kind": "hole localised at the defect"}], "formation_energy_with_fermi_level_at_valence_band_top_eV": {"+3": 0.03, "+2": 0.61, "+1": 1.01, "0": 3.05, "-1": 4.54, "-2": 6.52, "-3": 9.15}, "formation_energy_with_fermi_level_in_mid_gap_eV": 2.67, "growth_for_these_energies": {"favours_the_defect": "most", "chemical_potentials_from_elements_at_0_K_eV": {"Ga": -2.36}, "in_equilibrium_with": ["the phases into which the crystal would decompose, in its place", "elemental S", "solid SrGa₂S₄ from the Materials Project", "solid SrS from the Materials Project"]}, "opposite_growth": {"chemical_potentials_from_elements_at_0_K_eV": {"Ga": 0.0}, "in_equilibrium_with": ["the phases into which the crystal would decompose, in its place", "elemental Ga"], "adds_to_formation_energy_eV": 2.36}, "unpaired_electrons": {"+3": 0, "+1": 0, "-1": 0, "-2": 1, "-3": 0}, "capture_of_a_carrier": {"charge_before": 0, "captures": "hole", "zero_phonon_line_eV": 2.04, "relaxation_energy_eV": 1.75, "mean_phonon_energy_meV": 13, "huang_rhys_factor": 139.6, "classical_barrier_to_nonradiative_capture_eV": 0.01, "emission_peak_if_radiative_eV": null, "emission_width_at_300_K_eV": null}}, "structure": {"origin_choice": 2, "cell": {"a": 7.487, "c": 5.948}, "sites": [["Sr", "2a", 0.25, 0.25, 0], ["Ga", "2d", 0.75, 0.25, 0.5], ["Al", "2c", 0.75, 0.25, 0], ["S", "8m", 0.0873, 0.9127, 0.2445]], "relaxed_in": "r²SCAN", "starting_structure": "a calculated one, made by putting other elements into a structure from the Materials Project or the Crystallography Open Database and relaxing it with the learned potential PET-OMat"}, "ground_state": {"method": "r²SCAN", "program": "our DFT code", "energy_above_hull_meV_per_atom": 21, "magnetic_order": "none"}, "notes_on_the_results": {"notes": ["Aligned by the mean electrostatic potential, HSE06's valence-band top lies 0.42 eV below r²SCAN's, and its conduction-band bottom 0.22 eV above r²SCAN's, whose gap is 3.11 eV with the supercell's settings. Unless it is said below, a deep level stays put while those edges move, so its depth changes by that edge's shift.", "The level (+3/+1) takes more than one electron at once, but there the charge +2 lies 0.09 eV higher, so near that a negative U isn't shown. The level (+1/−1) takes more than one electron at once (negative U), and there the charge 0 lies 0.27 eV higher. The level (−1/−2) isn't settled, since if the localised hole comes out too deep, it comes out too near the valence band. The crossing (−1/−3) doesn't depend on that, and lies 2.31 eV above the valence-band top. At the level (−2/−3) the hole is localised on a pair of S that were 3.73 Å apart. Its energy is taken from the orbital that it empties, in the distorted cell with that orbital filled, since r²SCAN would spread it out, and moves with the valence-band top from r²SCAN to HSE06.", "At a charge of −3, its 4 nearest S (at first 2.30 Å away) move about 0.2 Å outwards. At a charge of −1, its 4 nearest S (at first 2.30 Å away) move by up to 0.2 Å outwards and 0.5 Å inwards, and two S have formed a bond of 2.15 Å. At a charge of +1, one Ga atom nearby moves 1.5 Å, to lie between two empty sites, and then has 4 S at 2.23 to 2.36 Å, while one other Ga atom moves 1.5 Å towards the site, and 4 atoms have between them formed 2 S–S bonds of 2.13 Å. At a charge of +3, one S atom nearby moves 1.9 Å, into the empty site, and then has 2 S at 2.08 Å, and 5 atoms have between them formed 3 S–S bonds of 2.08 to 2.15 Å. At a charge of −2 the defect has the localised hole. It is shared by two S, which close from 3.73 to 3.40 Å and hold 43% and 41% of its orbital.", "These energies put the crystal 21 meV per atom above its competing phases of other formulas, which is within the functional's error, so it is taken as level with them, which narrows the chemical potentials' range or fixes them.", "At a charge of 0 the defect can capture a hole from the valence-band top, which frees 2.04 eV. The atoms then move, by 21.5 amu^½ Å in mass-weighted distance, and give 1.75 eV to phonons, so the emission peaks at 0.29 eV. Of that relaxation, 0.21 eV is the correction for the cell's size, mostly for the ions' polarisation beyond it. The motion and its forces are only those within the cell. By the forces that set off that motion, the phonons' mean energy is 13 meV, and so the Huang–Rhys factor is 140. That makes the band 0.35 eV wide at half its height in the cold, and 0.71 eV at 300 K. The two states' parabolas cross 0.01 eV up, which is the classical barrier to capture without light. Any error in HSE06's gap passes into these energies. This capture is at the level (+1/0), 2.04 eV above the valence-band top and 1.71 eV below the conduction-band bottom. That isn't among the levels above, since the state at a charge of 0 misses being stable by 0.27 eV where it comes nearest. In that state, with one unpaired electron and 83% of the atoms' spin on three S, one S atom nearby moves 1.3 Å towards the site, and then has 1 S at 2.13 Å and 1 Al at 2.23 Å. Stiff modes rule the phonons' mean energy, so the Huang–Rhys factor is a lower bound. By these energies so much of what the capture frees goes to phonons that it would hardly give light, so its peak and width are only for information. In our tests in GaN, this method's emission peaks were 0.15 to 0.9 eV too low.", "These numbers aren't settled, and are only for information. Counted from the valence-band top, the runs put the level (−1/−2) at 1.98 eV.", "With the Fermi level less than 0.69 eV below the conduction-band bottom its energy is below zero, so it would form until it had pushed the Fermi level back.", "The size correction reaches 2.4 eV, so the energy at a charge of −3 is less sure. Only the nearest neighbours are listed, so longer bonds may be left out. HSE06 often makes so wide a gap too narrow, by a few tenths of an eV or, in the widest, by over 2 eV, so levels may lie further from one edge or both than is given, and one just inside the true gap may be missed. The edges' error also passes into the formation energies of charged states, and of those with a shallow or localised carrier."]}, "run_times": {"this_property": ["Our DFT code, r²SCAN single point (14 atoms, 36 k-points): 10 s on 4 vCPUs (AMD EPYC).", "Our DFT code, HSE06 single point with band energies (14 atoms, 16 k-points, bands at 2 k-points): 41 s on 16 vCPUs (AMD EPYC).", "Our DFT code, r²SCAN single point with band energies (14 atoms, 54 k-points, bands at 4 k-points): 9 s on 4 vCPUs (AMD EPYC).", "Our DFT code, r²SCAN DFPT Γ-point phonons, permittivity and Born charges with their ground state (14 atoms, 36 k-points, further k-points of its own for the field's response): 23 s on 16 vCPUs (AMD EPYC).", "pydefect, finite-size charge corrections, 53 runs: 2 to 4 s each on 4 vCPUs, summing to 1.9 min.", "Its runs, timed or not, include those on the perfect crystal, and any on an element, but not those behind its hull of competing phases."]}}